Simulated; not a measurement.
{"formula": "BaMgTaN3", "space_group": "Cmcm", "property": "refractive index and optical absorption", "method": {"name": "r²SCAN by independent particles, moved to HSE06's gap, without excitons, local fields, phonons or spin–orbit coupling", "program": "dft", "known_error": "In our tests on 54 crystals with direct gaps over 1.2 eV, it missed the refractive index measured below the gap by 3% on average, while Abbe numbers were about a quarter too high, and absorption near the edge was often only half the measured."}, "notes": ["The onsets share the error of HSE06's gap. In our tests on 150 semiconductors to which it gave 1 to 4 eV, HSE06 missed the measured gap by 0.3 eV on average, and was up to about 1 eV too narrow in ionic ones.", "Coordinates of k are in the reciprocal axes of the conventional cell.", "The remaining notes are on the crystal's structure and ground state.", "The gap in r²SCAN is typically 20 to 30% too narrow, by our tests."], "structure": {"cell": {"a": 5.757, "b": 10.706, "c": 5.713}, "sites": [["Ba", "4c", 0, 0.24, 0.25], ["Mg", "4c", 0, 0.935, 0.25], ["Ta", "4c", 0, 0.5577, 0.25], ["N", "4c", 0, 0.7347, 0.25], ["N", "8e", 0.2613, 0, 0]], "relaxed_in": "r²SCAN", "starting_structure": "a calculated one from the Alexandria database"}, "values": {"refractive_index_at_long_wavelengths": 2.5, "electronic_permittivity": 6.27, "refractive_index_at_589_nm": 2.66, "refractive_index_at_589_nm_by_polarisation": {"along a": 2.62, "along b": 2.61, "along c": 2.75}, "birefringence_at_long_wavelengths": 0.109, "birefringence_at_589_nm": 0.136, "abbe_number": 11, "onset_of_direct_absorption_at_1_per_μm_eV": 2.85, "onset_above_band_gap_eV": 0.23, "onset_of_direct_absorption_at_10_per_μm_eV": 3.35, "direct_absorption_at_589_nm_per_μm": 0, "efficiency_of_an_ideal_solar_cell_0.5_μm_thick_by_direct_absorption_percent": 5.8}, "ground_state": {"method": "r²SCAN", "program": "dft", "energy_above_hull_meV_per_atom": 1, "magnetic_order": "none"}, "notes_on_the_results": {"notes": ["Every transition is moved up by 0.64 eV, which makes the least direct gap 2.84 eV, as in HSE06. The band gap in HSE06 is 2.62 eV, and without phonons nothing is absorbed between the two.", "The transition across r²SCAN's least direct gap, at a point near k = (0, 0.22, 0), is allowed: its Kane energy 2|p|²/m is 2.16 eV, as a mean over polarisations (2.7 along a, 0.00 along b and 3.7 along c). That is summed over the 2 transitions within about 0.03 eV of the lowest.", "Some polarisation reaches 1 per μm at 2.84 eV, and at 3.75 eV all of them do, a spread of 0.91 eV. By axis, it is first reached at 2.84 eV along a, 3.75 eV along b and 2.84 eV along c.", "Up to 10 eV, the mean ε₂, smoothed, has peaks of 3.0 at 3.6 eV, 7.9 at 4.9 eV and 8.4 at 7.6 eV.", "Sunlight (AM1.5G) offers 4.9 mA/cm² above the band gap of 2.62 eV, of which a film 500 nm thick on a mirror, with no reflection at its front, absorbs 2.7 by direct transitions. With only the radiative loss of a perfect absorber with that gap, a film's efficiency would be 5.8%."]}, "run_times": {"this_property": ["HSE06 single point with band energies (12 atoms, 64 k-points, bands at 2 k-points): 18 s on 16 vCPUs (AMD EPYC).", "r²SCAN single point with independent-particle optics, 2 runs (12 atoms, 96 k-points): 14 s (1 k-point for the optics, 38 empty bands) and 3.6 min (58 empty bands) on 4 vCPUs (AMD EPYC).", "Together these used 20 vCPU-minutes."]}}